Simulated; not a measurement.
{"material": "amorphous Nb₀.₈B₀.₂O₂.₃ on GaN", "family": "amorphous insulators on GaN and silicon carbide", "design": {"channel": "GaN", "host": "Nb", "guest": "B", "share": 0.2, "nitrogen": 0}, "what": "one periodic stack of amorphous Nb₀.₈B₀.₂O₂.₃ and GaN(0001), with two interfaces", "formula": "Ga120Nb27B7H18N120O87", "method": "Quenched from the melt with the learned potential PET-MAD, and partly relaxed in r²SCAN with the channel's inner planes held. The barriers use this stack's line-up, HSE06 edges for the channel, and dielectric-dependent PBE0 edges for the vibrating glass. The channel is two mirrored halves, whose backs are capped with hydrogen and face each other across a gap.", "check_against_measurements": {"summary": "Barriers for holes were compared with 18 photoemission values from three groups, mostly of simple oxides on GaN. A change of insulator within one group's values was 0.63 eV off, against 1.03 eV for predicting no change, but among the metal oxides alone it was hardly better than predicting no change. Barriers for electrons failed the same check (1.6 eV off, no better than no change), and oxynitrides, the interface's own dipole and the other properties are unchecked.", "properties": {"barrier for holes": {"bar": "missed, with an error in a change of 0.63 eV, where 0.5 was allowed and predicting no change gives 1.03", "least_change_taken_as_resolved": "0.65 eV"}}, "failed": {"barrier for electrons": "an error in a change of 1.63 eV, against a bar of 0.50 and 1.60 for predicting no change"}}, "known_limit": "Against 12 measured cases on GaN and SiC, ten of this method's conduction edges were within about 0.8 eV, as often high as low. MgO's was about 3 eV too low, and that of an oxide of Al and Ti 1.5 eV too high. So a change in the barrier for electrons between insulators was no better than predicting none.", "caveats": ["By our own rule, a cell is partly crystallised if its cations' strongest Bragg peak is over half a perfect crystal's. Glassy ones have 0.15 to 0.4 of it, and some lie between.", "The hybrid's gaps of these glasses can miss those of real films by about 2 eV either way. Silica's is 9.9 eV against a measured 8.9 (Afanas'ev and Stesmans, 2000), and MgO's barriers on GaN are 2.3 eV for holes and 0.1 for electrons, against a measured 1.2 and 2.8 (Supardan and colleagues, 2019)."], "quench_ps": 13.8, "partly_crystallised": false, "strongest_bragg_peak_of_the_cations": 0.213, "barriers_ev": {"electrons": 0.08, "holes": 1.892}, "r2scan_gap_at_one_k_point_ev": 2.04, "largest_force_left_ev_angstrom": 0.266, "structure_from_learned_potential": {"lattice_angstrom": [[9.567, 5.524, 0.0], [-9.567, 5.524, 0.0], [0.0, 0.0, 50.118]], "sites_fractional": [["Ga", 0.0025, 0.5017, 0.5606], ["Ga", 0.1648, 0.8342, 0.5595], ["Ga", 0.9995, 0.0016, 0.559], ["Ga", 0.164, 0.3335, 0.5601], ["Ga", 0.3335, 0.6715, 0.558], ["Ga", 0.3351, 0.173, 0.5572], ["Ga", 0.4977, 0.5042, 0.5601], ["Ga", 0.6616, 0.8342, 0.5609], ["Ga", 0.4968, 0.0013, 0.5575], ["Ga", 0.6643, 0.3391, 0.5615], ["Ga", 0.8305, 0.669, 0.5598], ["Ga", 0.8262, 0.1652, 0.5634], ["N", 0.1646, 0.6687, 0.5463], ["N", 0.3292, 0.0015, 0.5465], ["N", 0.1644, 0.1683, 0.5456], ["N", 0.3295, 0.5003, 0.547], ["N", 0.4996, 0.8366, 0.5454], ["N", 0.5024, 0.3408, 0.5463], ["N", 0.6652, 0.6709, 0.5467], ["N", 0.8306, 0.0016, 0.5485], ["N", 0.6656, 0.1729, 0.5478], ["N", 0.8354, 0.5025, 0.5481], ["N", 0.9981, 0.8335, 0.5472], ["N", 0.9938, 0.3298, 0.5485], ["Ga", 0.1661, 0.6666, 0.5079], ["Ga", 0.3325, 0.9998, 0.5077], ["Ga", 0.1661, 0.167, 0.5076], ["Ga", 0.3329, 0.4994, 0.5082], ["Ga", 0.5005, 0.8335, 0.5074], ["Ga", 0.5013, 0.335, 0.5079], ["Ga", 0.6664, 0.6675, 0.5083], ["Ga", 0.8324, 0.0004, 0.509], ["Ga", 0.6677, 0.1686, 0.5087], ["Ga", 0.8337, 0.5001, 0.5088], ["Ga", 0.9996, 0.8331, 0.5082], ["Ga", 0.9986, 0.3321, 0.5091], ["N", 0.0, 0.5, 0.4952], ["N", 0.1667, 0.8333, 0.4952], ["N", 0.0, 0.0, 0.4952], ["N", 0.1667, 0.3333, 0.4952], ["N", 0.3333, 0.6667, 0.4952], ["N", 0.3333, 0.1667, 0.4952], ["N", 0.5, 0.5, 0.4952], ["N", 0.6667, 0.8333, 0.4952], ["N", 0.5, 0.0, 0.4952], ["N", 0.6667, 0.3333, 0.4952], ["N", 0.8333, 0.6667, 0.4952], ["N", 0.8333, 0.1667, 0.4952], ["Ga", 0.0, 0.5, 0.4562], ["Ga", 0.1667, 0.8333, 0.4562], ["Ga", 0.0, 0.0, 0.4562], ["Ga", 0.1667, 0.3333, 0.4562], ["Ga", 0.3333, 0.6667, 0.4562], ["Ga", 0.3333, 0.1667, 0.4562], ["Ga", 0.5, 0.5, 0.4562], ["Ga", 0.6667, 0.8333, 0.4562], ["Ga", 0.5, 0.0, 0.4562], ["Ga", 0.6667, 0.3333, 0.4562], ["Ga", 0.8333, 0.6667, 0.4562], ["Ga", 0.8333, 0.1667, 0.4562], ["N", 0.1667, 0.6667, 0.4434], ["N", 0.3333, 1.0, 0.4434], ["N", 0.1667, 0.1667, 0.4434], ["N", 0.3333, 0.5, 0.4434], ["N", 0.5, 0.8333, 0.4434], ["N", 0.5, 0.3333, 0.4434], ["N", 0.6667, 0.6667, 0.4434], ["N", 0.8333, 1.0, 0.4434], ["N", 0.6667, 0.1667, 0.4434], ["N", 0.8333, 0.5, 0.4434], ["N", 0.0, 0.8333, 0.4434], ["N", 1.0, 0.3333, 0.4434], ["Ga", 0.1667, 0.6667, 0.4044], ["Ga", 0.3333, 1.0, 0.4044], ["Ga", 0.1667, 0.1667, 0.4044], ["Ga", 0.3333, 0.5, 0.4044], ["Ga", 0.5, 0.8333, 0.4044], ["Ga", 0.5, 0.3333, 0.4044], ["Ga", 0.6667, 0.6667, 0.4044], ["Ga", 0.8333, 1.0, 0.4044], ["Ga", 0.6667, 0.1667, 0.4044], ["Ga", 0.8333, 0.5, 0.4044], ["Ga", 0.0, 0.8333, 0.4044], ["Ga", 1.0, 0.3333, 0.4044], ["N", 0.0, 0.5, 0.3916], ["N", 0.1667, 0.8333, 0.3916], ["N", 0.0, 0.0, 0.3916], ["N", 0.1667, 0.3333, 0.3916], ["N", 0.3333, 0.6667, 0.3916], ["N", 0.3333, 0.1667, 0.3916], ["N", 0.5, 0.5, 0.3916], ["N", 0.6667, 0.8333, 0.3916], ["N", 0.5, 0.0, 0.3916], ["N", 0.6667, 0.3333, 0.3916], ["N", 0.8333, 0.6667, 0.3916], ["N", 0.8333, 0.1667, 0.3916], ["Ga", 0.0, 0.5, 0.3525], ["Ga", 0.1667, 0.8333, 0.3525], ["Ga", 0.0, 0.0, 0.3525], ["Ga", 0.1667, 0.3333, 0.3525], ["Ga", 0.3333, 0.6667, 0.3525], ["Ga", 0.3333, 0.1667, 0.3525], ["Ga", 0.5, 0.5, 0.3525], ["Ga", 0.6667, 0.8333, 0.3525], ["Ga", 0.5, 0.0, 0.3525], ["Ga", 0.6667, 0.3333, 0.3525], ["Ga", 0.8333, 0.6667, 0.3525], ["Ga", 0.8333, 0.1667, 0.3525], ["N", 0.1667, 0.6667, 0.3398], ["N", 0.3333, 1.0, 0.3398], ["N", 0.1667, 0.1667, 0.3398], ["N", 0.3333, 0.5, 0.3398], ["N", 0.5, 0.8333, 0.3398], ["N", 0.5, 0.3333, 0.3398], ["N", 0.6667, 0.6667, 0.3398], ["N", 0.8333, 1.0, 0.3398], ["N", 0.6667, 0.1667, 0.3398], ["N", 0.8333, 0.5, 0.3398], ["N", 0.0, 0.8333, 0.3398], ["N", 1.0, 0.3333, 0.3398], ["H", 0.3333, 1.0, 0.3194], ["H", 0.1667, 0.1667, 0.3194], ["H", 0.3333, 0.5, 0.3194], ["H", 0.5, 0.8333, 0.3194], ["H", 0.6667, 0.6667, 0.3194], ["H", 0.6667, 0.1667, 0.3194], ["H", 0.8333, 0.5, 0.3194], ["H", 0.0, 0.8333, 0.3194], ["H", 1.0, 0.3333, 0.3194], ["Ga", 0.9991, 0.4972, 0.0011], ["Ga", 0.1657, 0.8293, 0.0004], ["Ga", 0.9951, 0.9963, 0.003], ["Ga", 0.1649, 0.3319, 0.0013], ["Ga", 0.3306, 0.6631, 0.9995], ["Ga", 0.3202, 0.1601, 0.9974], ["Ga", 0.4965, 0.497, 0.9997], ["Ga", 0.6643, 0.8295, 0.0018], ["Ga", 0.4982, 0.9965, 0.9993], ["Ga", 0.6675, 0.3315, 0.9996], ["Ga", 0.8326, 0.6648, 0.0012], ["Ga", 0.8321, 0.1623, 0.9993], ["N", 0.166, 0.6641, 0.0131], ["N", 0.3324, 0.0008, 0.0113], ["N", 0.1641, 0.1652, 0.0138], ["N", 0.3325, 0.4991, 0.0137], ["N", 0.4952, 0.8296, 0.0129], ["N", 0.4939, 0.3258, 0.0103], ["N", 0.6643, 0.6619, 0.0128], ["N", 0.8292, 0.9972, 0.0142], ["N", 0.6647, 0.1637, 0.0121], ["N", 0.8318, 0.4979, 0.0139], ["N", 0.0003, 0.8302, 0.0133], ["N", 0.9959, 0.3289, 0.0127], ["Ga", 0.1671, 0.6663, 0.0518], ["Ga", 0.3338, 0.001, 0.051], ["Ga", 0.1675, 0.1672, 0.0522], ["Ga", 0.3336, 0.5005, 0.0519], ["Ga", 0.4988, 0.8327, 0.0517], ["Ga", 0.4989, 0.3319, 0.0506], ["Ga", 0.6662, 0.6657, 0.0519], ["Ga", 0.8327, 0.0003, 0.0524], ["Ga", 0.6667, 0.1663, 0.0512], ["Ga", 0.8332, 0.4996, 0.0521], ["Ga", 0.0003, 0.8325, 0.0521], ["Ga", 0.9992, 0.3324, 0.0517], ["N", 0.0, 0.5, 0.0646], ["N", 0.1667, 0.8333, 0.0646], ["N", 0.0, 0.0, 0.0646], ["N", 0.1667, 0.3333, 0.0646], ["N", 0.3333, 0.6667, 0.0646], ["N", 0.3333, 0.1667, 0.0646], ["N", 0.5, 0.5, 0.0646], ["N", 0.6667, 0.8333, 0.0646], ["N", 0.5, 0.0, 0.0646], ["N", 0.6667, 0.3333, 0.0646], ["N", 0.8333, 0.6667, 0.0646], ["N", 0.8333, 0.1667, 0.0646], ["Ga", 0.0, 0.5, 0.1036], ["Ga", 0.1667, 0.8333, 0.1036], ["Ga", 0.0, 0.0, 0.1036], ["Ga", 0.1667, 0.3333, 0.1036], ["Ga", 0.3333, 0.6667, 0.1036], ["Ga", 0.3333, 0.1667, 0.1036], ["Ga", 0.5, 0.5, 0.1036], ["Ga", 0.6667, 0.8333, 0.1036], ["Ga", 0.5, 0.0, 0.1036], ["Ga", 0.6667, 0.3333, 0.1036], ["Ga", 0.8333, 0.6667, 0.1036], ["Ga", 0.8333, 0.1667, 0.1036], ["N", 0.1667, 0.6667, 0.1164], ["N", 0.3333, 1.0, 0.1164], ["N", 0.1667, 0.1667, 0.1164], ["N", 0.3333, 0.5, 0.1164], ["N", 0.5, 0.8333, 0.1164], ["N", 0.5, 0.3333, 0.1164], ["N", 0.6667, 0.6667, 0.1164], ["N", 0.8333, 1.0, 0.1164], ["N", 0.6667, 0.1667, 0.1164], ["N", 0.8333, 0.5, 0.1164], ["N", 0.0, 0.8333, 0.1164], ["N", 1.0, 0.3333, 0.1164], ["Ga", 0.1667, 0.6667, 0.1555], ["Ga", 0.3333, 1.0, 0.1555], ["Ga", 0.1667, 0.1667, 0.1555], ["Ga", 0.3333, 0.5, 0.1555], ["Ga", 0.5, 0.8333, 0.1555], ["Ga", 0.5, 0.3333, 0.1555], ["Ga", 0.6667, 0.6667, 0.1555], ["Ga", 0.8333, 1.0, 0.1555], ["Ga", 0.6667, 0.1667, 0.1555], ["Ga", 0.8333, 0.5, 0.1555], ["Ga", 0.0, 0.8333, 0.1555], ["Ga", 1.0, 0.3333, 0.1555], ["N", 0.0, 0.5, 0.1682], ["N", 0.1667, 0.8333, 0.1682], ["N", 0.0, 0.0, 0.1682], ["N", 0.1667, 0.3333, 0.1682], ["N", 0.3333, 0.6667, 0.1682], ["N", 0.3333, 0.1667, 0.1682], ["N", 0.5, 0.5, 0.1682], ["N", 0.6667, 0.8333, 0.1682], ["N", 0.5, 0.0, 0.1682], ["N", 0.6667, 0.3333, 0.1682], ["N", 0.8333, 0.6667, 0.1682], ["N", 0.8333, 0.1667, 0.1682], ["Ga", 0.0, 0.5, 0.2073], ["Ga", 0.1667, 0.8333, 0.2073], ["Ga", 0.0, 0.0, 0.2073], ["Ga", 0.1667, 0.3333, 0.2073], ["Ga", 0.3333, 0.6667, 0.2073], ["Ga", 0.3333, 0.1667, 0.2073], ["Ga", 0.5, 0.5, 0.2073], ["Ga", 0.6667, 0.8333, 0.2073], ["Ga", 0.5, 0.0, 0.2073], ["Ga", 0.6667, 0.3333, 0.2073], ["Ga", 0.8333, 0.6667, 0.2073], ["Ga", 0.8333, 0.1667, 0.2073], ["N", 0.1667, 0.6667, 0.2201], ["N", 0.3333, 1.0, 0.2201], ["N", 0.1667, 0.1667, 0.2201], ["N", 0.3333, 0.5, 0.2201], ["N", 0.5, 0.8333, 0.2201], ["N", 0.5, 0.3333, 0.2201], ["N", 0.6667, 0.6667, 0.2201], ["N", 0.8333, 1.0, 0.2201], ["N", 0.6667, 0.1667, 0.2201], ["N", 0.8333, 0.5, 0.2201], ["N", 0.0, 0.8333, 0.2201], ["N", 1.0, 0.3333, 0.2201], ["H", 0.3333, 1.0, 0.2404], ["H", 0.1667, 0.1667, 0.2404], ["H", 0.3333, 0.5, 0.2404], ["H", 0.5, 0.8333, 0.2404], ["H", 0.6667, 0.6667, 0.2404], ["H", 0.6667, 0.1667, 0.2404], ["H", 0.8333, 0.5, 0.2404], ["H", 0.0, 0.8333, 0.2404], ["H", 1.0, 0.3333, 0.2404], ["O", 0.0491, 0.5127, 0.5965], ["O", 0.1042, 0.5356, 0.7628], ["O", 0.8859, 0.9308, 0.754], ["Nb", 0.6144, 0.0175, 0.6191], ["O", 0.7154, 0.3656, 0.9641], ["O", 0.0608, 0.6297, 0.6481], ["O", 0.1665, 0.8613, 0.6755], ["Nb", 0.6169, 0.2592, 0.9068], ["O", 0.034, 0.0146, 0.5953], ["Nb", 0.6716, 0.5277, 0.6178], ["O", 0.7484, 0.6011, 0.7453], ["O", 0.9907, 0.0022, 0.9671], ["Nb", 0.0993, 0.2573, 0.9027], ["Nb", 0.9486, 0.361, 0.7685], ["O", 0.4424, 0.2122, 0.8884], ["O", 0.1789, 0.2249, 0.8288], ["O", 0.3147, 0.3966, 0.6866], ["Nb", 0.8586, 0.5217, 0.9467], ["O", 0.6338, 0.216, 0.7158], ["Nb", 0.6869, 0.4144, 0.7333], ["O", 0.1464, 0.1767, 0.6493], ["O", 0.0659, 0.317, 0.7906], ["O", 0.8501, 0.4174, 0.7422], ["B", 0.3248, 0.5162, 0.849], ["O", 0.9812, 0.9708, 0.7079], ["Nb", 0.4743, 0.7608, 0.8928], ["O", 0.5272, 0.0672, 0.7636], ["O", 0.5954, 0.9384, 0.8672], ["O", 0.1672, 0.8141, 0.5966], ["O", 0.0214, 0.6595, 0.9201], ["O", 0.0407, 0.8098, 0.748], ["Nb", 0.4651, 0.1681, 0.7862], ["O", 0.1564, 0.1852, 0.7582], ["B", 0.5957, 0.8037, 0.7225], ["O", 0.3649, 0.1513, 0.68], ["O", 0.1658, 0.1677, 0.8755], ["O", 0.4328, 0.6082, 0.9129], ["O", 0.3271, 0.4944, 0.7687], ["O", 0.4324, 0.9402, 0.6928], ["O", 0.1912, 0.4603, 0.7165], ["O", 0.7786, 0.1384, 0.5996], ["O", 0.6787, 0.2515, 0.8703], ["O", 0.3286, 0.0267, 0.7308], ["O", 0.3108, 0.3323, 0.9174], ["O", 0.9029, 0.6889, 0.7001], ["O", 0.5883, 0.1947, 0.8143], ["Nb", 0.3499, 0.9823, 0.6645], ["B", 0.1965, 0.2569, 0.8547], ["O", 0.1368, 0.4206, 0.9166], ["O", 0.7505, 0.4425, 0.9129], ["O", 0.7742, 0.1653, 0.8324], ["Nb", 0.0048, 0.1073, 0.7379], ["O", 0.9485, 0.8745, 0.6548], ["B", 0.2407, 0.9011, 0.6173], ["O", 0.5151, 0.9836, 0.9623], ["O", 0.1802, 0.3457, 0.965], ["O", 0.5609, 0.3183, 0.7595], ["O", 0.087, 0.1144, 0.9268], ["O", 0.8145, 0.3205, 0.796], ["O", 0.6982, 0.7759, 0.7154], ["O", 0.464, 0.6937, 0.7274], ["Nb", 0.5249, 0.0379, 0.7253], ["Nb", 0.3233, 0.4915, 0.945], ["O", 0.5163, 0.5427, 0.5963], ["O", 0.3994, 0.6433, 0.8603], ["Nb", 0.3197, 0.167, 0.9176], ["O", 0.1926, 0.829, 0.9639], ["O", 0.4999, 0.367, 0.6425], ["O", 0.4861, 0.9975, 0.5939], ["O", 0.3432, 0.2066, 0.593], ["B", 0.7281, 0.2264, 0.8148], ["O", 0.6277, 0.8402, 0.5967], ["Nb", 0.9647, 0.718, 0.6647], ["O", 0.6764, 0.1276, 0.9122], ["O", 0.6591, 0.3798, 0.5973], ["O", 0.1614, 0.3066, 0.5965], ["O", 0.8161, 0.1363, 0.9624], ["O", 0.8018, 0.5753, 0.6476], ["O", 0.2994, 0.5797, 0.6384], ["O", 0.9989, 0.509, 0.9644], ["O", 0.842, 0.6578, 0.9642], ["Nb", 0.8605, 0.7806, 0.7296], ["O", 0.6267, 0.9394, 0.7258], ["O", 0.2098, 0.9622, 0.9136], ["O", 0.5499, 0.8507, 0.6415], ["O", 0.0866, 0.2243, 0.7016], ["O", 0.9114, 0.2083, 0.7459], ["Nb", 0.2467, 0.3414, 0.7971], ["O", 0.919, 0.1793, 0.8853], ["Nb", 0.4935, 0.6864, 0.622], ["Nb", 0.4482, 0.343, 0.6763], ["O", 0.6378, 0.8733, 0.9132], ["O", 0.8499, 0.067, 0.6624], ["O", 0.304, 0.7777, 0.7501], ["O", 0.5975, 0.6313, 0.6415], ["O", 0.4797, 0.2025, 0.9363], ["O", 0.3201, 0.6407, 0.9625], ["Nb", 0.1931, 0.8006, 0.9282], ["O", 0.2855, 0.9957, 0.7879], ["O", 0.3417, 0.6827, 0.5942], ["O", 0.2441, 0.1293, 0.9605], ["O", 0.3308, 0.4934, 0.8221], ["O", 0.4707, 0.4952, 0.9632], ["Nb", 0.9924, 0.0519, 0.6709], ["O", 0.6655, 0.8443, 0.9656], ["O", 0.3407, 0.7977, 0.9071], ["O", 0.3018, 0.8417, 0.6334], ["O", 0.2364, 0.3943, 0.864], ["O", 0.6004, 0.429, 0.7004], ["O", 0.2473, 0.0147, 0.6284], ["B", 0.1047, 0.0837, 0.9535], ["Nb", 0.1825, 0.1638, 0.6117], ["Nb", 0.1825, 0.6313, 0.6207], ["O", 0.806, 0.6652, 0.5962], ["Nb", 0.2854, 0.5899, 0.7442], ["O", 0.3765, 0.2744, 0.7938], ["Nb", 0.7354, 0.1194, 0.8702], ["Nb", 0.2274, 0.8931, 0.7552], ["O", 0.5397, 0.0859, 0.645], ["Nb", 0.6657, 0.9841, 0.9459], ["B", 0.1966, 0.3599, 0.7008]]}, "structure_after_r2scan": {"lattice_angstrom": [[9.567, 5.524, 0.0], [-9.567, 5.524, 0.0], [0.0, 0.0, 50.118]], "sites_fractional": [["Ga", 0.0068, 0.5007, 0.5604], ["Ga", 0.1687, 0.8328, 0.5598], ["Ga", 0.0038, 0.0003, 0.5595], ["Ga", 0.1675, 0.331, 0.5611], ["Ga", 0.3378, 0.6701, 0.5577], ["Ga", 0.3386, 0.1723, 0.5576], ["Ga", 0.5026, 0.5032, 0.5601], ["Ga", 0.6653, 0.8331, 0.5602], ["Ga", 0.4999, 0.0009, 0.5568], ["Ga", 0.669, 0.3386, 0.5609], ["Ga", 0.8351, 0.6685, 0.5596], ["Ga", 0.83, 0.1639, 0.5624], ["N", 0.1691, 0.6679, 0.5464], ["N", 0.332, 0.0008, 0.5465], ["N", 0.1679, 0.1674, 0.546], ["N", 0.3331, 0.4982, 0.5474], ["N", 0.503, 0.8359, 0.5453], ["N", 0.5058, 0.3397, 0.5465], ["N", 0.6692, 0.6697, 0.5467], ["N", 0.8351, 0.0005, 0.5484], ["N", 0.6691, 0.172, 0.5476], ["N", 0.84, 0.5024, 0.5479], ["N", 0.0026, 0.8331, 0.5473], ["N", 0.9985, 0.3289, 0.5486], ["Ga", 0.1666, 0.6667, 0.5079], ["Ga", 0.3324, 0.9997, 0.5077], ["Ga", 0.1665, 0.1671, 0.5078], ["Ga", 0.3331, 0.4988, 0.5083], ["Ga", 0.5007, 0.8334, 0.5072], ["Ga", 0.5015, 0.3349, 0.5079], ["Ga", 0.6669, 0.6673, 0.5081], ["Ga", 0.8334, 0.0003, 0.5088], ["Ga", 0.6681, 0.1685, 0.5084], ["Ga", 0.8344, 0.5003, 0.5087], ["Ga", 0.0003, 0.8333, 0.5082], ["Ga", 0.9996, 0.3322, 0.509], ["N", 0.0, 0.5, 0.4952], ["N", 0.1667, 0.8333, 0.4952], ["N", 0.0, 0.0, 0.4952], ["N", 0.1667, 0.3333, 0.4952], ["N", 0.3333, 0.6667, 0.4952], ["N", 0.3333, 0.1667, 0.4952], ["N", 0.5, 0.5, 0.4952], ["N", 0.6667, 0.8333, 0.4952], ["N", 0.5, 0.0, 0.4952], ["N", 0.6667, 0.3333, 0.4952], ["N", 0.8333, 0.6667, 0.4952], ["N", 0.8333, 0.1667, 0.4952], ["Ga", 0.0, 0.5, 0.4562], ["Ga", 0.1667, 0.8333, 0.4562], ["Ga", 0.0, 0.0, 0.4562], ["Ga", 0.1667, 0.3333, 0.4562], ["Ga", 0.3333, 0.6667, 0.4562], ["Ga", 0.3333, 0.1667, 0.4562], ["Ga", 0.5, 0.5, 0.4562], ["Ga", 0.6667, 0.8333, 0.4562], ["Ga", 0.5, 0.0, 0.4562], ["Ga", 0.6667, 0.3333, 0.4562], ["Ga", 0.8333, 0.6667, 0.4562], ["Ga", 0.8333, 0.1667, 0.4562], ["N", 0.1667, 0.6667, 0.4434], ["N", 0.3333, 1.0, 0.4434], ["N", 0.1667, 0.1667, 0.4434], ["N", 0.3333, 0.5, 0.4434], ["N", 0.5, 0.8333, 0.4434], ["N", 0.5, 0.3333, 0.4434], ["N", 0.6667, 0.6667, 0.4434], ["N", 0.8333, 1.0, 0.4434], ["N", 0.6667, 0.1667, 0.4434], ["N", 0.8333, 0.5, 0.4434], ["N", 0.0, 0.8333, 0.4434], ["N", 1.0, 0.3333, 0.4434], ["Ga", 0.1667, 0.6667, 0.4044], ["Ga", 0.3333, 1.0, 0.4044], ["Ga", 0.1667, 0.1667, 0.4044], ["Ga", 0.3333, 0.5, 0.4044], ["Ga", 0.5, 0.8333, 0.4044], ["Ga", 0.5, 0.3333, 0.4044], ["Ga", 0.6667, 0.6667, 0.4044], ["Ga", 0.8333, 1.0, 0.4044], ["Ga", 0.6667, 0.1667, 0.4044], ["Ga", 0.8333, 0.5, 0.4044], ["Ga", 0.0, 0.8333, 0.4044], ["Ga", 1.0, 0.3333, 0.4044], ["N", 0.0, 0.5, 0.3916], ["N", 0.1667, 0.8333, 0.3916], ["N", 0.0, 0.0, 0.3916], ["N", 0.1667, 0.3333, 0.3916], ["N", 0.3333, 0.6667, 0.3916], ["N", 0.3333, 0.1667, 0.3916], ["N", 0.5, 0.5, 0.3916], ["N", 0.6667, 0.8333, 0.3916], ["N", 0.5, 0.0, 0.3916], ["N", 0.6667, 0.3333, 0.3916], ["N", 0.8333, 0.6667, 0.3916], ["N", 0.8333, 0.1667, 0.3916], ["Ga", 0.0, 0.5, 0.3525], ["Ga", 0.1667, 0.8333, 0.3525], ["Ga", 0.0, 0.0, 0.3525], ["Ga", 0.1667, 0.3333, 0.3525], ["Ga", 0.3333, 0.6667, 0.3525], ["Ga", 0.3333, 0.1667, 0.3525], ["Ga", 0.5, 0.5, 0.3525], ["Ga", 0.6667, 0.8333, 0.3525], ["Ga", 0.5, 0.0, 0.3525], ["Ga", 0.6667, 0.3333, 0.3525], ["Ga", 0.8333, 0.6667, 0.3525], ["Ga", 0.8333, 0.1667, 0.3525], ["N", 0.1667, 0.6667, 0.3398], ["N", 0.3333, 1.0, 0.3398], ["N", 0.1667, 0.1667, 0.3398], ["N", 0.3333, 0.5, 0.3398], ["N", 0.5, 0.8333, 0.3398], ["N", 0.5, 0.3333, 0.3398], ["N", 0.6667, 0.6667, 0.3398], ["N", 0.8333, 1.0, 0.3398], ["N", 0.6667, 0.1667, 0.3398], ["N", 0.8333, 0.5, 0.3398], ["N", 0.0, 0.8333, 0.3398], ["N", 1.0, 0.3333, 0.3398], ["H", 0.3333, 1.0, 0.3194], ["H", 0.1667, 0.1667, 0.3194], ["H", 0.3333, 0.5, 0.3194], ["H", 0.5, 0.8333, 0.3194], ["H", 0.6667, 0.6667, 0.3194], ["H", 0.6667, 0.1667, 0.3194], ["H", 0.8333, 0.5, 0.3194], ["H", 0.0, 0.8333, 0.3194], ["H", 1.0, 0.3333, 0.3194], ["Ga", 0.9984, 0.4987, 0.0006], ["Ga", 0.166, 0.831, 0.0005], ["Ga", 0.9964, 0.9983, 0.003], ["Ga", 0.1663, 0.3343, 0.0013], ["Ga", 0.331, 0.6648, 0.9995], ["Ga", 0.3217, 0.1624, 0.9974], ["Ga", 0.4973, 0.4987, 0.0003], ["Ga", 0.6645, 0.8314, 0.0006], ["Ga", 0.4985, 0.9983, 0.9995], ["Ga", 0.6673, 0.3338, 0.9995], ["Ga", 0.8329, 0.6666, 0.001], ["Ga", 0.8322, 0.1638, 0.9997], ["N", 0.1657, 0.665, 0.0129], ["N", 0.3327, 0.0021, 0.0114], ["N", 0.1653, 0.1675, 0.0138], ["N", 0.3333, 0.5013, 0.0138], ["N", 0.4964, 0.8314, 0.0127], ["N", 0.4944, 0.3275, 0.0107], ["N", 0.6652, 0.6649, 0.0126], ["N", 0.8293, 0.9979, 0.0139], ["N", 0.6652, 0.1661, 0.0121], ["N", 0.832, 0.4996, 0.0137], ["N", 0.0005, 0.8316, 0.0133], ["N", 0.9968, 0.331, 0.0125], ["Ga", 0.1669, 0.6663, 0.0517], ["Ga", 0.3338, 0.0012, 0.0511], ["Ga", 0.1676, 0.1675, 0.0522], ["Ga", 0.3335, 0.5007, 0.0521], ["Ga", 0.4991, 0.8329, 0.0516], ["Ga", 0.4988, 0.3319, 0.0508], ["Ga", 0.6664, 0.6665, 0.0518], ["Ga", 0.8324, 0.0, 0.0523], ["Ga", 0.6666, 0.1667, 0.0513], ["Ga", 0.8332, 0.4999, 0.052], ["Ga", 0.0002, 0.8326, 0.0521], ["Ga", 0.9994, 0.3328, 0.0517], ["N", 0.0, 0.5, 0.0646], ["N", 0.1667, 0.8333, 0.0646], ["N", 0.0, 0.0, 0.0646], ["N", 0.1667, 0.3333, 0.0646], ["N", 0.3333, 0.6667, 0.0646], ["N", 0.3333, 0.1667, 0.0646], ["N", 0.5, 0.5, 0.0646], ["N", 0.6667, 0.8333, 0.0646], ["N", 0.5, 0.0, 0.0646], ["N", 0.6667, 0.3333, 0.0646], ["N", 0.8333, 0.6667, 0.0646], ["N", 0.8333, 0.1667, 0.0646], ["Ga", 0.0, 0.5, 0.1036], ["Ga", 0.1667, 0.8333, 0.1036], ["Ga", 0.0, 0.0, 0.1036], ["Ga", 0.1667, 0.3333, 0.1036], ["Ga", 0.3333, 0.6667, 0.1036], ["Ga", 0.3333, 0.1667, 0.1036], ["Ga", 0.5, 0.5, 0.1036], ["Ga", 0.6667, 0.8333, 0.1036], ["Ga", 0.5, 0.0, 0.1036], ["Ga", 0.6667, 0.3333, 0.1036], ["Ga", 0.8333, 0.6667, 0.1036], ["Ga", 0.8333, 0.1667, 0.1036], ["N", 0.1667, 0.6667, 0.1164], ["N", 0.3333, 1.0, 0.1164], ["N", 0.1667, 0.1667, 0.1164], ["N", 0.3333, 0.5, 0.1164], ["N", 0.5, 0.8333, 0.1164], ["N", 0.5, 0.3333, 0.1164], ["N", 0.6667, 0.6667, 0.1164], ["N", 0.8333, 1.0, 0.1164], ["N", 0.6667, 0.1667, 0.1164], ["N", 0.8333, 0.5, 0.1164], ["N", 0.0, 0.8333, 0.1164], ["N", 1.0, 0.3333, 0.1164], ["Ga", 0.1667, 0.6667, 0.1555], ["Ga", 0.3333, 1.0, 0.1555], ["Ga", 0.1667, 0.1667, 0.1555], ["Ga", 0.3333, 0.5, 0.1555], ["Ga", 0.5, 0.8333, 0.1555], ["Ga", 0.5, 0.3333, 0.1555], ["Ga", 0.6667, 0.6667, 0.1555], ["Ga", 0.8333, 1.0, 0.1555], ["Ga", 0.6667, 0.1667, 0.1555], ["Ga", 0.8333, 0.5, 0.1555], ["Ga", 0.0, 0.8333, 0.1555], ["Ga", 1.0, 0.3333, 0.1555], ["N", 0.0, 0.5, 0.1682], ["N", 0.1667, 0.8333, 0.1682], ["N", 0.0, 0.0, 0.1682], ["N", 0.1667, 0.3333, 0.1682], ["N", 0.3333, 0.6667, 0.1682], ["N", 0.3333, 0.1667, 0.1682], ["N", 0.5, 0.5, 0.1682], ["N", 0.6667, 0.8333, 0.1682], ["N", 0.5, 0.0, 0.1682], ["N", 0.6667, 0.3333, 0.1682], ["N", 0.8333, 0.6667, 0.1682], ["N", 0.8333, 0.1667, 0.1682], ["Ga", 0.0, 0.5, 0.2073], ["Ga", 0.1667, 0.8333, 0.2073], ["Ga", 0.0, 0.0, 0.2073], ["Ga", 0.1667, 0.3333, 0.2073], ["Ga", 0.3333, 0.6667, 0.2073], ["Ga", 0.3333, 0.1667, 0.2073], ["Ga", 0.5, 0.5, 0.2073], ["Ga", 0.6667, 0.8333, 0.2073], ["Ga", 0.5, 0.0, 0.2073], ["Ga", 0.6667, 0.3333, 0.2073], ["Ga", 0.8333, 0.6667, 0.2073], ["Ga", 0.8333, 0.1667, 0.2073], ["N", 0.1667, 0.6667, 0.2201], ["N", 0.3333, 1.0, 0.2201], ["N", 0.1667, 0.1667, 0.2201], ["N", 0.3333, 0.5, 0.2201], ["N", 0.5, 0.8333, 0.2201], ["N", 0.5, 0.3333, 0.2201], ["N", 0.6667, 0.6667, 0.2201], ["N", 0.8333, 1.0, 0.2201], ["N", 0.6667, 0.1667, 0.2201], ["N", 0.8333, 0.5, 0.2201], ["N", 0.0, 0.8333, 0.2201], ["N", 1.0, 0.3333, 0.2201], ["H", 0.3333, 1.0, 0.2404], ["H", 0.1667, 0.1667, 0.2404], ["H", 0.3333, 0.5, 0.2404], ["H", 0.5, 0.8333, 0.2404], ["H", 0.6667, 0.6667, 0.2404], ["H", 0.6667, 0.1667, 0.2404], ["H", 0.8333, 0.5, 0.2404], ["H", 0.0, 0.8333, 0.2404], ["H", 1.0, 0.3333, 0.2404], ["O", 0.0588, 0.5065, 0.5961], ["O", 0.1427, 0.4927, 0.7681], ["O", 0.9432, 0.8999, 0.7596], ["Nb", 0.6216, 0.0038, 0.6168], ["O", 0.7058, 0.3699, 0.9636], ["O", 0.0789, 0.6141, 0.6487], ["O", 0.1917, 0.846, 0.676], ["Nb", 0.6139, 0.2648, 0.9042], ["O", 0.0409, 0.0076, 0.5959], ["Nb", 0.6894, 0.5273, 0.6178], ["O", 0.7958, 0.5644, 0.7484], ["O", 0.9978, 0.0081, 0.9672], ["Nb", 0.1008, 0.2635, 0.9028], ["Nb", 0.9867, 0.3185, 0.7725], ["O", 0.4461, 0.235, 0.8864], ["O", 0.2271, 0.1962, 0.834], ["O", 0.3662, 0.3834, 0.6906], ["Nb", 0.852, 0.5228, 0.9461], ["O", 0.6705, 0.1805, 0.7179], ["Nb", 0.7268, 0.378, 0.736], ["O", 0.1626, 0.1656, 0.6509], ["O", 0.1108, 0.2759, 0.7948], ["O", 0.8834, 0.3692, 0.7473], ["B", 0.3206, 0.4864, 0.8517], ["O", 0.0339, 0.94, 0.7133], ["Nb", 0.4664, 0.7541, 0.8916], ["O", 0.548, 0.0286, 0.7643], ["O", 0.5663, 0.9092, 0.8642], ["O", 0.1761, 0.8068, 0.5967], ["O", 0.0174, 0.665, 0.9201], ["O", 0.0828, 0.7669, 0.7521], ["Nb", 0.5029, 0.1363, 0.7889], ["O", 0.214, 0.1549, 0.7643], ["B", 0.6323, 0.7669, 0.727], ["O", 0.3931, 0.1338, 0.681], ["O", 0.1754, 0.1488, 0.8808], ["O", 0.4638, 0.6302, 0.9154], ["O", 0.3751, 0.4658, 0.7746], ["O", 0.4635, 0.9207, 0.6922], ["O", 0.234, 0.427, 0.722], ["O", 0.7858, 0.1312, 0.5989], ["O", 0.6593, 0.2084, 0.8705], ["O", 0.3535, 0.9789, 0.7319], ["O", 0.3209, 0.3445, 0.918], ["O", 0.9379, 0.6629, 0.7023], ["O", 0.6269, 0.155, 0.8159], ["Nb", 0.3732, 0.9635, 0.6647], ["B", 0.2119, 0.2291, 0.8587], ["O", 0.1445, 0.429, 0.9166], ["O", 0.7502, 0.4464, 0.9112], ["O", 0.7965, 0.1289, 0.8412], ["Nb", 0.0624, 0.0741, 0.7434], ["O", 0.9727, 0.8594, 0.6586], ["B", 0.2521, 0.8923, 0.6174], ["O", 0.5152, 0.9867, 0.9625], ["O", 0.1866, 0.3523, 0.9651], ["O", 0.5923, 0.2825, 0.7608], ["O", 0.0952, 0.1251, 0.9278], ["O", 0.8603, 0.2697, 0.8016], ["O", 0.7438, 0.7494, 0.7223], ["O", 0.5041, 0.6523, 0.7319], ["Nb", 0.5537, 0.0012, 0.7255], ["Nb", 0.3312, 0.4966, 0.9452], ["O", 0.528, 0.5364, 0.5966], ["O", 0.3722, 0.6116, 0.8638], ["Nb", 0.3164, 0.1717, 0.9158], ["O", 0.1892, 0.8295, 0.9639], ["O", 0.5387, 0.3619, 0.6448], ["O", 0.49, 0.9895, 0.5932], ["O", 0.3494, 0.1965, 0.5938], ["B", 0.7637, 0.1829, 0.8203], ["O", 0.6354, 0.8356, 0.5964], ["Nb", 0.9854, 0.6988, 0.666], ["O", 0.6763, 0.1377, 0.9153], ["O", 0.6723, 0.3796, 0.5969], ["O", 0.169, 0.2971, 0.5974], ["O", 0.8152, 0.1392, 0.9628], ["O", 0.822, 0.5715, 0.6476], ["O", 0.3122, 0.567, 0.638], ["O", 0.9898, 0.5056, 0.9639], ["O", 0.8397, 0.6605, 0.964], ["Nb", 0.908, 0.7491, 0.7338], ["O", 0.6497, 0.8987, 0.7278], ["O", 0.2135, 0.9644, 0.9137], ["O", 0.5624, 0.8413, 0.6414], ["O", 0.1541, 0.1944, 0.7079], ["O", 0.9643, 0.172, 0.7498], ["Nb", 0.2902, 0.3091, 0.8018], ["O", 0.9164, 0.1695, 0.8905], ["Nb", 0.5047, 0.6762, 0.6224], ["Nb", 0.4938, 0.3262, 0.6786], ["O", 0.6505, 0.9065, 0.9089], ["O", 0.8953, 0.0546, 0.6773], ["O", 0.3446, 0.7392, 0.7553], ["O", 0.6132, 0.6252, 0.6417], ["O", 0.4779, 0.1944, 0.9331], ["O", 0.3223, 0.6437, 0.9625], ["Nb", 0.1905, 0.8013, 0.9283], ["O", 0.3214, 0.9694, 0.7909], ["O", 0.3534, 0.6761, 0.594], ["O", 0.2521, 0.1368, 0.9605], ["O", 0.3563, 0.465, 0.827], ["O", 0.4758, 0.4995, 0.9639], ["Nb", 0.0391, 0.0357, 0.6769], ["O", 0.6651, 0.8469, 0.9641], ["O", 0.3352, 0.7881, 0.9073], ["O", 0.315, 0.8299, 0.6325], ["O", 0.2215, 0.3612, 0.8654], ["O", 0.6469, 0.3974, 0.7028], ["O", 0.2596, 0.0039, 0.6294], ["B", 0.1129, 0.092, 0.9539], ["Nb", 0.1897, 0.1539, 0.6128], ["Nb", 0.1965, 0.6208, 0.6199], ["O", 0.8202, 0.6667, 0.5963], ["Nb", 0.3284, 0.5556, 0.7497], ["O", 0.4294, 0.252, 0.7994], ["Nb", 0.7147, 0.0761, 0.8776], ["Nb", 0.2701, 0.8581, 0.7592], ["O", 0.5551, 0.0732, 0.6444], ["Nb", 0.6664, 0.9918, 0.9457], ["B", 0.2507, 0.334, 0.7062]]}, "definitions": "The barrier for holes is the channel's valence edge less the insulator's, and that for electrons is the insulator's conduction edge less the channel's. By our own rule, the glass's valence edge passes over one filled level for every 20 anions, which in oxides usually puts it 0.2 to 0.7 eV under the highest, and with nitrogen can put it further. Its conduction edge passes over up to as many empty levels that are spread over fewer than ten atoms.", "run_times": ["r²SCAN and HSE06 on the channel's crystal (4 atoms): 11 s on 16 vCPUs (Intel Xeon).", "melt, quench and vibrations of the glass with PET-MAD, 6 runs (99 atoms): 1,701 to 2,218 s each on 4 vCPUs (AMD EPYC).", "r²SCAN relaxation of the glass in the DFT code, 6 runs (99 atoms): 185 to 452 s each on 16 vCPUs (AMD EPYC, Intel Xeon).", "levels of the glass in the DFT code, once with HSE06 and twice with dielectric-dependent PBE0, 6 runs (99 atoms): 389 to 555 s each on 16 vCPUs (Intel Xeon).", "melt and quench of the insulator on the channel with PET-MAD, 10 runs (289 atoms): 1,001 to 1,635 s each on 16 vCPUs (AMD EPYC, Intel Xeon).", "r²SCAN relaxation of the stack in the DFT code, 10 runs (379 atoms): 459 to 835 s each on 16 vCPUs (AMD EPYC, Intel Xeon)."]}